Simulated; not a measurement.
{"formula": "La3MgN", "space_group": "Pm-3m", "property": "electric field gradients and quadrupole couplings", "method": {"name": "r²SCAN+rVV10", "program": "dft", "known_error": "In our tests on 74 crystals, 83 quadrupole couplings of various elements lay typically 10% from the measured ones, and within 25% four times in five, though small ones can be far off."}, "notes": ["The gradients are for atoms at rest. Vzz is the tensor's principal value of largest size. A coupling is the size of eQVzz/h, for the isotope's tabulated quadrupole moment Q (Stone, IAEA, INDC(NDS)-0833, 2021)."], "structure": {"cell": {"a": 5.162}, "sites": [["La", "3c", 0, 0.5, 0.5], ["Mg", "1a", 0, 0, 0], ["N", "1b", 0.5, 0.5, 0.5]], "relaxed_in": "r²SCAN+rVV10", "starting_structure": "a calculated one from the Alexandria database"}, "values": {"sites": {"La": {"Vzz_1e21_V_per_m2": -28.5, "asymmetry": 0.0, "Vzz_axis": "along ⟨100⟩ (towards a neighbouring N)", "isotope": "139La", "quadrupole_coupling_size_MHz": 142, "highest_NQR_line_MHz": 30.4}, "Mg": {"Vzz_1e21_V_per_m2": 0.0}, "N": {"Vzz_1e21_V_per_m2": 0.0}}}, "ground_state": {"method": "r²SCAN+rVV10", "program": "dft", "energy_above_hull_meV_per_atom": 0, "magnetic_order": "none"}, "notes_on_the_results": {"notes": ["Among the atoms of La, Vzz lies along 3 different directions."]}, "run_times": {"this_property": ["r²SCAN+rVV10 single point with electric field gradients, 2 runs (5 atoms): 11 s (1,372 k-points) and 12 s (2,916 k-points) on 4 vCPUs (AMD EPYC)."]}}